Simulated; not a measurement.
{"material": "amorphous SiO₂/largely crystalline HfO₂ with an oxide layer of 50% Sn and 50% Ti, at 10.9×10¹⁴ cations/cm²", "family": "thinner and thicker dipole layers between amorphous silica and largely crystalline hafnia", "design": {"dopant": "Ti", "codopant": "Sn", "share": 50, "cations": 12}, "added_cations_1e14_per_cm2": {"Sn": 5.44, "Ti": 5.44}, "method": "Learned potentials made this structure. NEP89 quenched the two films, and PET-MAD relaxed them, and then, with every mass set to 25 u, melted the middle of the stack at 5000 K, held it at 3200 K for 4.5 ps, cooled it to 1400 K in 9 ps and then to 100 K, and relaxed it. r²SCAN at 500 eV (PAW, Γ point, dipole correction) then relaxed it for up to 12 steps, towards 0.12 eV/Å. Atoms tagged 0 stayed where the potentials put them, and those tagged 2 moved as one body. The undoped stacks' and crystalline oxides' values were calculated beforehand in the DFT code, with the same PAW files. A threshold shift is the vacuum step of a blank, which is the same stack with a layer of HfO₂, less this stack's. The blank's layer has as many cations as this one. What HSE06 adds to the blank is taken from a blank with eight. No cell was tested for whether bonds still join the silica to the hafnia.", "check_against_measurements": "At this dose the method failed its check. With La, Al and Y, mean shifts from the blank were 0.37 V off, where predicting no shift gives 0.29, though the three came out in the measured order. From the stack with no layer, which wasn't the check's zero, they were 0.20 V off. The measured values were interpolated or scaled from other doses, and the other elements and quantities are unchecked at this one. No measured shift was compared for Sn. Measured with Ti alone, in other stacks: about +0.25 V for 1 nm of its oxide (Maeng et al., Applied Physics Letters 96, 082905, 2010).", "limits": "There is no silicon channel, gate metal or fixed charge, and the layer was put at the interface by hand. The potentials have no explicit long-range electrostatics. PET-MAD's energies favour large dipoles more than r²SCAN's do, so it probably exaggerates differences between layers. The slab's free faces can set its gap. The melt's height is fixed by an assumed volume for each oxide, which the added thickness mostly repeats.", "note": "This is one small glass. Its step scatters from glass to glass by 0.6 to 1.2 V, depending on the layer, so only the mean of many is a prediction. A state's shares are as the DFT code divides it among the atoms, and another division would give other shares.", "zero_of_the_shifts": "The blank only adds HfO₂ to HfO₂, which should shift nothing, yet its vacuum step lies 0.41 ± 0.05 V from that of the stack with no layer, for an unknown cause. So the zero of these shifts is unsure by about that much, and those from the blank were mostly more negative than the measured ones. This layer's mean shift is negative from the blank and positive from the stack with no layer, so the calculation doesn't show which way it moves a threshold.", "threshold_shift_of_all_cells_V": {"mean": -0.137, "standard_error": 0.065, "cells": 120, "mean_from_the_stack_with_no_layer": 0.294}, "r2SCAN": {"vacuum_step_hafnia_less_silica_eV": -3.068, "slab_gap_eV": 2.163, "highest_filled_state_shares": {"Si": 0.03, "O": 0.95, "Hf": 0.0, "Sn": 0.0, "Ti": 0.01}, "lowest_empty_state_shares": {"Si": 0.01, "O": 0.41, "Hf": 0.01, "Sn": 0.27, "Ti": 0.3}, "threshold_shift_V": 0.507, "largest_force_left_eV_per_angstrom": 0.108, "dopants": {"Sn": {"effective_coordination_number": 4.83, "oxygen_bond_angstrom": 2.02, "share_of_its_oxygens_on_Si": 0.41, "share_of_its_oxygens_on_Hf": 0.32}, "Ti": {"effective_coordination_number": 4.52, "oxygen_bond_angstrom": 1.893, "share_of_its_oxygens_on_Si": 0.28, "share_of_its_oxygens_on_Hf": 0.48}}, "Si_O_Si_bridges": 40, "oxygens_on_one_Si": 16, "O_O_bonds": 0}, "structure_from_the_learned_potentials": {"cell_angstrom": [10.5, 10.5, 30.0], "elements": "Si O O O O O Si Si Si O O Si O O O O Si O Si O O Si Si O O O Si O O Si O O Si Si O Si O Si O O Si Si Si O O O O O Si O O O O O O O O O Si O O O Si O Si O Si O O O Si O Hf Hf Hf O O O O O O O O O O O O Hf Hf Hf O O Hf Hf Hf O Hf Hf O Hf Hf O O O O O Hf O O O Hf Hf O Hf O O O Hf O Hf O O O O O O O O Hf O O O O O O Hf Hf Hf O Hf O O O O Sn Ti O O O Sn Ti O O Sn O O O Ti O O Ti Sn Sn O O O O O O O Ti O Sn Ti O O O O O O", "tags": "111000101110100101011000000101000111100011001001010100101011011010010101222211222112211111121122212121211122111121112212211112222212212122211122111111111111111111111111111111111111", "positions_angstrom": [[9.409, 5.933, 10.883], [6.504, 6.685, 10.775], [4.481, 9.808, 9.99], [1.648, 9.165, 5.41], [3.771, 7.743, 5.032], [7.476, 1.032, 5.673], [2.767, 2.244, 12.004], [8.667, 5.42, 8.086], [6.723, 3.631, 14.777], [1.847, 0.924, 11.964], [6.289, 1.624, 17.535], [5.131, 8.196, 5.819], [10.167, 9.98, 12.285], [7.151, 5.95, 7.966], [3.136, 3.356, 6.976], [7.374, 8.714, 12.186], [9.757, 3.975, 6.064], [8.46, 5.425, 12.096], [4.71, 3.02, 6.948], [3.95, 2.281, 10.892], [1.91, 4.339, 9.205], [0.182, 9.459, 6.026], [2.316, 7.725, 5.729], [6.136, 0.165, 7.696], [9.752, 8.157, 5.689], [8.655, 4.036, 7.253], [6.038, 0.501, 6.136], [1.885, 9.243, 10.739], [9.465, 2.635, 5.259], [1.816, 4.802, 10.802], [4.958, 1.707, 6.01], [1.26, 6.576, 5.309], [10.224, 6.617, 5.874], [3.436, 8.741, 10.683], [3.422, 2.276, 13.5], [5.35, 2.547, 10.082], [7.753, 2.483, 15.458], [5.891, 5.716, 6.978], [1.317, 1.88, 8.277], [0.708, 3.971, 6.781], [5.935, 10.28, 9.303], [3.757, 6.495, 12.633], [0.189, 0.71, 8.436], [9.818, 6.382, 7.445], [7.238, 5.088, 15.426], [0.458, 9.828, 7.602], [9.933, 0.17, 5.31], [6.237, 1.167, 10.122], [9.016, 1.282, 6.027], [1.726, 3.446, 11.692], [6.062, 6.858, 5.804], [0.013, 0.453, 9.989], [9.345, 1.273, 7.647], [4.539, 5.926, 7.869], [3.468, 7.493, 9.669], [2.402, 7.455, 7.339], [9.0, 7.48, 10.497], [9.585, 5.311, 5.136], [0.84, 10.376, 11.266], [3.102, 5.582, 11.432], [4.741, 8.423, 7.39], [1.761, 4.198, 15.921], [8.535, 9.04, 16.071], [5.104, 2.772, 8.492], [7.446, 7.991, 10.74], [5.697, 9.625, 5.313], [1.774, 3.389, 7.846], [0.507, 5.73, 11.096], [5.662, 4.224, 6.378], [9.176, 9.746, 14.792], [3.788, 7.325, 8.146], [7.015, 9.106, 9.618], [4.441, 4.559, 24.528], [7.941, 9.812, 24.546], [6.19, 1.895, 23.431], [7.941, 0.78, 23.154], [4.109, 7.884, 18.987], [9.821, 6.56, 17.777], [6.192, 8.518, 24.915], [4.442, 3.306, 22.943], [7.944, 8.561, 22.961], [3.101, 2.259, 17.187], [6.697, 3.73, 13.224], [6.188, 5.707, 24.96], [6.187, 0.461, 24.967], [2.768, 4.804, 21.084], [6.165, 2.165, 21.302], [2.693, 6.312, 19.494], [4.388, 8.834, 20.765], [6.422, 6.141, 19.456], [6.01, 7.402, 21.155], [4.441, 0.779, 23.146], [9.731, 6.299, 19.784], [1.024, 3.72, 20.838], [4.44, 9.814, 24.543], [0.94, 0.78, 23.147], [0.94, 4.561, 24.533], [8.015, 3.685, 20.939], [4.443, 8.559, 22.959], [4.702, 3.637, 17.433], [7.939, 4.559, 24.531], [1.091, 1.446, 15.579], [2.69, 0.464, 24.964], [0.506, 6.749, 15.604], [4.488, 2.468, 19.328], [0.826, 0.214, 19.458], [2.692, 7.149, 23.44], [9.687, 3.267, 24.906], [9.783, 2.182, 21.146], [6.069, 9.972, 20.933], [4.471, 3.725, 20.9], [0.929, 9.082, 20.882], [9.694, 8.52, 24.916], [7.892, 8.936, 20.866], [9.766, 4.736, 21.252], [4.376, 5.104, 19.116], [7.941, 6.035, 23.148], [9.69, 1.898, 23.435], [4.401, 10.417, 18.885], [9.692, 7.15, 23.441], [2.692, 5.708, 24.961], [2.76, 10.078, 20.911], [9.638, 10.039, 21.115], [9.769, 7.554, 21.364], [2.673, 2.213, 21.23], [2.692, 3.268, 24.899], [0.936, 3.307, 22.949], [9.692, 0.463, 24.968], [2.691, 1.896, 23.429], [7.94, 3.308, 22.946], [6.218, 4.721, 21.01], [9.69, 5.708, 24.961], [0.942, 6.032, 23.147], [7.971, 7.554, 19.496], [0.941, 8.558, 22.959], [6.18, 1.026, 19.565], [0.941, 9.814, 24.542], [6.191, 7.15, 23.439], [6.189, 3.266, 24.9], [2.705, 1.14, 19.49], [6.531, 4.175, 17.878], [2.283, 6.587, 17.438], [4.442, 6.032, 23.142], [2.691, 8.52, 24.913], [0.79, 2.772, 17.039], [9.556, 0.931, 19.699], [4.632, 8.036, 15.999], [0.956, 5.243, 19.456], [7.898, 2.36, 19.45], [8.375, 10.091, 13.074], [2.338, 5.846, 15.691], [9.597, 4.048, 16.758], [9.042, 5.031, 9.586], [9.153, 5.896, 16.025], [7.187, 9.791, 16.557], [2.867, 6.347, 14.009], [3.807, 8.07, 12.121], [0.701, 7.859, 17.315], [6.062, 3.87, 10.663], [9.678, 1.699, 17.833], [3.968, 9.126, 17.327], [6.321, 0.826, 15.619], [3.022, 1.564, 15.264], [0.905, 7.842, 19.283], [2.703, 7.496, 21.231], [1.364, 2.725, 19.034], [5.25, 5.972, 13.024], [6.768, 0.569, 13.709], [2.256, 9.228, 17.177], [5.336, 2.965, 15.479], [5.736, 6.593, 15.975], [4.355, 5.319, 16.239], [8.028, 2.885, 17.466], [6.585, 5.135, 11.883], [6.262, 6.798, 17.583], [8.157, 5.075, 19.431], [8.018, 7.505, 15.659], [7.972, 10.431, 19.388], [9.807, 9.021, 17.097], [4.382, 0.186, 15.844]]}, "structure_after_r2SCAN": {"cell_angstrom": [10.5, 10.5, 30.0], "elements": "Si O O O O O Si Si Si O O Si O O O O Si O Si O O Si Si O O O Si O O Si O O Si Si O Si O Si O O Si Si Si O O O O O Si O O O O O O O O O Si O O O Si O Si O Si O O O Si O Hf Hf Hf O O O O O O O O O O O O Hf Hf Hf O O Hf Hf Hf O Hf Hf O Hf Hf O O O O O Hf O O O Hf Hf O Hf O O O Hf O Hf O O O O O O O O Hf O O O O O O Hf Hf Hf O Hf O O O O Sn Ti O O O Sn Ti O O Sn O O O Ti O O Ti Sn Sn O O O O O O O Ti O Sn Ti O O O O O O", "tags": "111000101110100101011000000101000111100011001001010100101011011010010101222211222112211111121122212121211122111121112212211112222212212122211122111111111111111111111111111111111111", "positions_angstrom": [[9.557, 6.023, 10.827], [6.664, 6.747, 10.693], [4.604, 9.85, 9.976], [1.648, 9.165, 5.41], [3.771, 7.743, 5.032], [7.476, 1.032, 5.673], [2.88, 2.337, 11.974], [8.667, 5.42, 8.086], [7.02, 3.718, 14.586], [1.923, 1.048, 11.926], [6.635, 1.743, 17.356], [5.131, 8.196, 5.819], [10.335, 10.006, 12.305], [7.151, 5.95, 7.966], [3.136, 3.356, 6.976], [7.544, 8.708, 12.189], [9.757, 3.975, 6.064], [8.64, 5.558, 12.081], [4.71, 3.02, 6.948], [4.059, 2.359, 10.876], [1.963, 4.339, 9.194], [0.182, 9.459, 6.026], [2.316, 7.725, 5.729], [6.136, 0.165, 7.696], [9.752, 8.157, 5.689], [8.655, 4.036, 7.253], [6.038, 0.501, 6.136], [2.042, 9.328, 10.793], [9.465, 2.635, 5.259], [1.94, 4.858, 10.757], [4.958, 1.707, 6.01], [1.26, 6.576, 5.309], [10.224, 6.617, 5.874], [3.568, 8.795, 10.658], [3.597, 2.344, 13.442], [5.452, 2.596, 10.05], [8.062, 2.582, 15.264], [5.891, 5.716, 6.978], [1.317, 1.88, 8.277], [0.708, 3.971, 6.781], [6.038, 10.336, 9.295], [3.973, 6.511, 12.496], [0.189, 0.71, 8.436], [9.818, 6.382, 7.445], [7.524, 5.204, 15.195], [0.458, 9.828, 7.602], [9.933, 0.17, 5.31], [6.35, 1.225, 10.113], [9.016, 1.282, 6.027], [1.85, 3.558, 11.725], [6.062, 6.858, 5.804], [0.066, 0.446, 10.0], [9.345, 1.273, 7.647], [4.539, 5.926, 7.869], [3.485, 7.547, 9.661], [2.402, 7.455, 7.339], [9.155, 7.567, 10.43], [9.585, 5.311, 5.136], [0.967, 10.442, 11.252], [3.278, 5.607, 11.326], [4.741, 8.423, 7.39], [2.066, 4.291, 15.806], [8.761, 9.198, 15.925], [5.104, 2.772, 8.492], [7.604, 8.054, 10.696], [5.697, 9.625, 5.313], [1.774, 3.389, 7.846], [0.655, 5.817, 11.033], [5.662, 4.224, 6.378], [9.218, 10.145, 14.722], [3.788, 7.325, 8.146], [7.157, 9.203, 9.628], [4.762, 4.879, 24.311], [8.262, 10.131, 24.329], [6.511, 2.214, 23.214], [8.262, 1.099, 22.936], [4.513, 8.062, 18.789], [10.115, 6.737, 17.554], [6.513, 8.837, 24.698], [4.762, 3.626, 22.726], [8.265, 8.881, 22.744], [3.447, 2.325, 17.074], [6.971, 3.738, 13.036], [6.509, 6.026, 24.743], [6.508, 0.78, 24.75], [3.082, 5.078, 20.885], [6.496, 2.469, 21.094], [3.013, 6.547, 19.299], [4.71, 9.121, 20.535], [6.705, 6.429, 19.243], [6.35, 7.7, 20.955], [4.762, 1.098, 22.929], [10.03, 6.548, 19.564], [1.334, 3.986, 20.621], [4.761, 10.133, 24.326], [1.261, 1.1, 22.93], [1.261, 4.88, 24.316], [8.304, 3.966, 20.709], [4.764, 8.878, 22.742], [5.009, 3.78, 17.237], [8.26, 4.878, 24.314], [1.367, 1.513, 15.509], [3.011, 0.783, 24.747], [0.821, 6.899, 15.422], [4.824, 2.682, 19.14], [1.145, 0.453, 19.24], [3.013, 7.469, 23.223], [10.008, 3.587, 24.689], [10.11, 2.459, 20.949], [6.398, 10.25, 20.77], [4.781, 3.99, 20.676], [1.252, 9.34, 20.645], [10.014, 8.839, 24.699], [8.215, 9.191, 20.645], [10.063, 5.007, 21.028], [4.679, 5.314, 18.907], [8.262, 6.354, 22.931], [10.011, 2.217, 23.218], [4.73, 10.603, 18.742], [10.013, 7.47, 23.224], [3.013, 6.027, 24.744], [3.073, 10.348, 20.706], [9.967, 10.313, 20.922], [10.076, 7.836, 21.134], [2.989, 2.492, 21.006], [3.013, 3.587, 24.682], [1.257, 3.627, 22.732], [10.012, 0.782, 24.751], [3.012, 2.216, 23.212], [8.261, 3.627, 22.729], [6.517, 5.018, 20.794], [10.011, 6.027, 24.744], [1.263, 6.352, 22.93], [8.269, 7.823, 19.256], [1.262, 8.877, 22.742], [6.494, 1.258, 19.39], [1.261, 10.134, 24.325], [6.512, 7.469, 23.222], [6.51, 3.585, 24.683], [3.026, 1.384, 19.262], [6.829, 4.302, 17.664], [2.592, 6.77, 17.253], [4.763, 6.352, 22.925], [3.012, 8.839, 24.696], [1.033, 2.922, 16.858], [9.872, 1.181, 19.529], [4.887, 8.119, 15.771], [1.268, 5.5, 19.263], [8.238, 2.6, 19.253], [8.498, 10.204, 12.924], [2.625, 5.948, 15.552], [9.872, 4.218, 16.537], [9.095, 5.081, 9.592], [9.446, 6.058, 15.801], [7.357, 9.813, 16.475], [3.088, 6.391, 13.868], [4.014, 8.093, 12.057], [1.01, 8.046, 17.077], [6.197, 3.932, 10.557], [9.956, 1.867, 17.628], [4.318, 9.256, 17.102], [6.638, 0.908, 15.473], [3.285, 1.6, 15.188], [1.209, 8.077, 19.052], [3.021, 7.783, 21.007], [1.652, 2.971, 18.822], [5.449, 5.968, 12.925], [6.887, 0.681, 13.535], [2.597, 9.379, 16.982], [5.642, 3.088, 15.328], [5.994, 6.681, 15.717], [4.622, 5.446, 16.054], [8.322, 3.042, 17.246], [6.783, 5.182, 11.757], [6.61, 6.903, 17.301], [8.433, 5.345, 19.207], [8.366, 7.672, 15.39], [8.296, 10.673, 19.198], [10.101, 9.182, 16.861], [4.693, 0.265, 15.717]]}, "run_times": ["melt and quench of 2 cells with the learned potential PET-MAD, 64 runs (180 atoms): 2,502 to 6,397 s each on 4 vCPUs (AMD EPYC, Intel Xeon).", "r²SCAN relaxation, 127 runs (180 atoms): 124 to 801 s each on 16 vCPUs (AMD EPYC, Intel Xeon).", "HSE06 single point, 4 runs (180 atoms): 538 to 1,555 s each on 16 vCPUs (AMD EPYC, Intel Xeon)."]}